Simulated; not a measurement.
{"material": "GaN with In on 4.17% of the cation sites, stress-free", "wanted": "its permittivity, stiffness and piezoelectric constants", "series": ["GaN with 2 X on cation sites, in a cell of 48 formula units, stress-free: the element X changes", "Wurtzites with 2 In on cation sites, in a cell of 48 formula units, stress-free: the host changes", "GaN with n In on cation sites, in a cell of 48 formula units, stress-free: the number n changes"], "method": "Plane-wave PAW DFT in our DFT code, at 0 K, in a neutral periodic cell of 48 formula units, Ga46In2N48, with a smooth cutoff centred at 570 eV (510 in HSE06). Structures were searched with the learned potential PET-MAD, and relaxed on the forces of r²SCAN+rVV10. The cations are in one fixed quasi-random arrangement. The cell's a and c are relaxed, and it keeps its hexagonal shape. Values in r²SCAN, PBEsol, LDA and HSE06 are each relaxed again in that functional, on its own lattice. Gaps are between the last filled and the first empty level on four k-points that include Γ, after a search for lower electronic states. Optical permittivities and Born charges are by perturbation theory, on k-points that our DFT code refines. The ions' harmonic response, the stiffness and the Berry phases are by finite differences on a shifted 2×2×2 k-mesh, and in HSE06 on those four points.", "definitions": "Permittivities are relative and at fixed strain, stiffnesses are at fixed field, and piezoelectric constants are the proper ones. All are those of one domain, with no part from moving walls, hopping defects or a change of phase. Axis 3 is c, from a cation to the anion that it bonds along c, and the tensors are averaged about it. d33f = e33/C33 and e31f = e31 − e33·C13/C33 are a clamped film's, kt² = e33²/(e33² + ε₀·ε33·C33), and the sound speed is the longitudinal one at open circuit. The effective polar frequency is that at which one vibration with all the Born charges' strength would give the ions' part of the permittivity. The shifts are means along axis 3, for a field or a strain along it, and linearity is tested only there. Coordinations are Hoppe's effective ones.", "known_errors": ["Mean errors of r²SCAN+rVV10 against measurements at room temperature, with marks that were set beforehand: undoped wurtzites' stiffness, 5% on 15 values (mark 10%); undoped wurtzites' piezoelectric constants, 17% on 6 values (mark 20%); undoped wurtzites' static permittivity, 8% on 5 values (mark 15%); d33 in wurtzite alloys other than AlScN, 57% on 4 values (mark 30%), which misses; their gain in d33, 37% on 6 changes with doping (mark 50%); wurtzites' optical permittivity, 12% on 11 values (mark 10%) and 37% on 5 changes with doping (mark 50%), which misses.", "For GaN alone, the sizes were off by these amounts: static permittivity +0 to +1% (2 values); stiffness −2 to +5% (5 values); optical permittivity +1% (1 value).", "Most alloys' measured values are films' or resonators', and laboratories differ by up to about half, so that error may not all be the method's. Strained films, GaN's piezoelectric constants and hosts other than AlN, GaN and ZnO weren't checked against measurements.", "Against denser k-meshes, in three alloys, the semilocal permittivities, stiffnesses and e33 moved by 0.2% at most, and the shears' e by under 2%.", "In 8 polar cells VASP, along our DFT code's patterns of shifts, differed on average by 12.6% in the ions' part of ε33, 1.2% in e33 and 0.3% in C33.", "In 12 nitride alloys, the standard deviation between two or three quasi-random arrangements was 0 to 8% in e33, 1 to 12% in d33f and 0 to 5% in ε33."], "phases": {"wurtzite": {"static_permittivity_33": {"r²SCAN+rVV10": 10.7, "r²SCAN": 10.79, "PBEsol": 11.37, "LDA": 10.87, "HSE06": 10.41}, "static_permittivity_11": {"r²SCAN+rVV10": 9.69, "r²SCAN": 9.75, "PBEsol": 10.27, "LDA": 9.86, "HSE06": 9.38}, "optical_permittivity_33": {"r²SCAN+rVV10": 5.63, "r²SCAN": 5.62, "PBEsol": 6.14, "LDA": 5.92, "HSE06": 5.29}, "optical_permittivity_11": {"r²SCAN+rVV10": 5.46, "r²SCAN": 5.46, "PBEsol": 5.94, "LDA": 5.74, "HSE06": 5.14}, "e33_C_per_m2": {"r²SCAN+rVV10": 0.82, "r²SCAN": 0.75, "PBEsol": 0.77, "LDA": 0.83, "HSE06": 0.79}, "e31_C_per_m2": {"r²SCAN+rVV10": -0.45, "r²SCAN": -0.42, "PBEsol": -0.44, "LDA": -0.47, "HSE06": -0.43}, "e15_C_per_m2": {"r²SCAN+rVV10": -0.32, "r²SCAN": -0.29, "PBEsol": -0.3, "LDA": -0.33, "HSE06": -0.3}, "d33_pm_per_V": {"r²SCAN+rVV10": 2.8, "r²SCAN": 2.6, "PBEsol": 2.8, "LDA": 2.9, "HSE06": 2.7}, "d31_pm_per_V": {"r²SCAN+rVV10": -1.5, "r²SCAN": -1.4, "PBEsol": -1.5, "LDA": -1.5, "HSE06": -1.4}, "d15_pm_per_V": {"r²SCAN+rVV10": -3.4, "r²SCAN": -3.1, "PBEsol": -3.4, "LDA": -3.5, "HSE06": -3.1}, "d33f_pm_per_V": {"r²SCAN+rVV10": 2.07, "r²SCAN": 1.93, "PBEsol": 2.07, "LDA": 2.09, "HSE06": 2.02}, "e31f_C_per_m2": {"r²SCAN+rVV10": -0.66, "r²SCAN": -0.6, "PBEsol": -0.63, "LDA": -0.68, "HSE06": -0.62}, "thickness_coupling_kt2_percent": {"r²SCAN+rVV10": 1.8, "r²SCAN": 1.5, "PBEsol": 1.6, "LDA": 1.8, "HSE06": 1.7}, "C33_GPa": {"r²SCAN+rVV10": 393, "r²SCAN": 389, "PBEsol": 372, "LDA": 399, "HSE06": 391}, "C11_GPa": {"r²SCAN+rVV10": 356, "r²SCAN": 353, "PBEsol": 336, "LDA": 358, "HSE06": 359}, "C12_GPa": {"r²SCAN+rVV10": 135, "r²SCAN": 131, "PBEsol": 127, "LDA": 137, "HSE06": 132}, "C13_GPa": {"r²SCAN+rVV10": 99, "r²SCAN": 95, "PBEsol": 93, "LDA": 101, "HSE06": 97}, "C44_GPa": {"r²SCAN+rVV10": 94, "r²SCAN": 95, "PBEsol": 89, "LDA": 93, "HSE06": 98}, "sound_speed_along_c_km_per_s": {"r²SCAN+rVV10": 8.03, "r²SCAN": 8.0, "PBEsol": 7.83, "LDA": 8.0, "HSE06": 8.03}, "gap_eV": {"r²SCAN+rVV10": 2.21, "r²SCAN": 2.2, "PBEsol": 1.74, "LDA": 1.97, "HSE06": 3.06}, "lattice_constants_A": {"r²SCAN+rVV10": [3.192, 5.196], "r²SCAN": [3.199, 5.207], "PBEsol": [3.197, 5.208], "LDA": [3.167, 5.162], "HSE06": [3.199, 5.2]}, "what_explains_them_in_r²SCAN+rVV10": {"c_over_a": 1.628, "mean_u": 0.3768, "least_and_most_buckling_of_a_column_A": [0.55, 0.66], "volume_per_cation_site_A3": 22.92, "density_g_per_cm3": 6.203, "by_element": {"Ga": {"coordination": 4.0, "bond_A": 1.946, "bader_charge_e": 1.67, "born_charge_11_33_e": [2.64, 2.77], "shift_against_N_pm_per_MV_per_cm": 0.23, "shift_against_N_pm_per_percent_of_strain": 0.83}, "In": {"coordination": 4.0, "bond_A": 2.11, "bader_charge_e": 1.58, "born_charge_11_33_e": [2.74, 2.9], "shift_against_N_pm_per_MV_per_cm": 0.29, "shift_against_N_pm_per_percent_of_strain": 1.56}, "N": {"coordination": 4.0, "bond_A": 1.95, "bader_charge_e": -1.66, "born_charge_11_33_e": [-2.64, -2.78]}}, "effective_polar_frequency_11_33_per_cm": [552, 529], "ions'_part_of_the_permittivity_33": {"linear": 5.07, "between fields of ±1 MV/cm": 5.07}, "with_the_ions_clamped": {"e33_C_per_m2": -0.86, "C33_GPa": 458}, "ions'_part_of_e33_C_per_m2": {"linear": 1.68, "between strains of ±0.5%": 1.68}}}}, "changes": {"from": "GaN, stress-free", "the wurtzite phase's static permittivity along c": {"r²SCAN+rVV10": 0.16, "r²SCAN": 0.16, "PBEsol": 0.18, "LDA": 0.17, "HSE06": 0.13, "methods_agree_on_the_sign": "yes"}, "the wurtzite phase's e33, in C/m²": {"r²SCAN+rVV10": 0.03, "r²SCAN": 0.02, "PBEsol": 0.02, "LDA": 0.02, "HSE06": 0.02, "methods_agree_on_the_sign": "yes"}, "the wurtzite phase's d33 with its plane clamped, in pm/V": {"r²SCAN+rVV10": 0.11, "r²SCAN": 0.11, "PBEsol": 0.11, "LDA": 0.11, "HSE06": 0.1, "methods_agree_on_the_sign": "yes"}, "the wurtzite phase's thickness coupling kt², in %": {"r²SCAN+rVV10": 0.2, "r²SCAN": 0.1, "PBEsol": 0.1, "LDA": 0.1, "HSE06": 0.1, "methods_agree_on_the_sign": "too close to tell"}, "the wurtzite phase's C33, in GPa": {"r²SCAN+rVV10": -11, "r²SCAN": -10, "PBEsol": -10, "LDA": -10, "HSE06": -10, "methods_agree_on_the_sign": "yes"}}, "r²SCAN+rVV10_structure_of_the_wurtzite_phase": {"cell_A": [[9.575, 0.0, 0.0], [0.0, 11.056, 0.0], [0.0, 0.0, 10.393]], "fractional_positions": {"Ga": "0.9997 0.0009 0.9999; 0.1657 0.2512 0.9998; 0.0015 0.1670 0.2501; 0.1661 0.4180 0.2498; 0.9980 0.9997 0.4999; 0.1653 0.2541 0.5000; 0.0005 0.1667 0.7495; 0.1665 0.4173 0.7498; 0.9997 0.4999 0.9999; 0.1664 0.7486 0.0001; 0.0018 0.6668 0.2499; 0.1642 0.9152 0.2467; 0.9983 0.4997 0.4998; 0.1640 0.7472 0.4997; 0.0005 0.6660 0.7500; 0.1651 0.9156 0.7537; 0.3328 0.0005 0.0007; 0.5005 0.2501 0.0000; 0.3318 0.1697 0.2471; 0.4991 0.4137 0.2497; 0.5013 0.2532 0.4997; 0.3330 0.1685 0.7535; 0.4991 0.4163 0.7501; 0.3333 0.4999 0.0000; 0.4977 0.7502 0.9971; 0.3309 0.6670 0.2501; 0.4998 0.9181 0.2468; 0.3335 0.5004 0.4994; 0.5010 0.7480 0.5038; 0.3325 0.6663 0.7497; 0.5013 0.9169 0.7539; 0.6676 0.0006 0.0001; 0.8338 0.2492 0.9998; 0.6667 0.1662 0.2497; 0.8346 0.4127 0.2495; 0.6691 0.9993 0.4996; 0.8335 0.2488 0.4998; 0.6665 0.1667 0.7496; 0.8343 0.4154 0.7503; 0.6670 0.4972 0.9970; 0.8358 0.7516 0.9971; 0.8360 0.9197 0.2498; 0.6682 0.4977 0.5040; 0.8350 0.7510 0.5036; 0.6671 0.6663 0.7508; 0.8336 0.9178 0.7500", "In": "0.3330 0.0005 0.4993; 0.6671 0.6662 0.2498", "N": "0.0010 0.0025 0.1871; 0.1652 0.2524 0.1873; 0.0010 0.1666 0.4386; 0.1654 0.4196 0.4379; 0.0008 0.0001 0.6882; 0.1669 0.2506 0.6883; 0.0004 0.1668 0.9373; 0.1665 0.4173 0.9380; 0.9989 0.5001 0.1882; 0.1664 0.7486 0.1873; 0.9976 0.6650 0.4382; 0.1537 0.9094 0.4328; 0.9997 0.4997 0.6879; 0.1664 0.7501 0.6880; 0.0006 0.6658 0.9372; 0.1658 0.9158 0.9412; 0.3313 0.0019 0.1903; 0.5001 0.2483 0.1874; 0.3330 0.1809 0.4333; 0.5015 0.4190 0.4382; 0.3329 0.0003 0.7030; 0.4996 0.2498 0.6882; 0.3328 0.1679 0.9409; 0.4987 0.4161 0.9374; 0.3339 0.5000 0.1886; 0.4872 0.7555 0.1824; 0.3336 0.6672 0.4388; 0.5127 0.9093 0.4331; 0.3333 0.5000 0.6875; 0.4995 0.7506 0.6916; 0.3322 0.6658 0.9369; 0.5007 0.9177 0.9406; 0.6678 0.0002 0.1876; 0.8345 0.2472 0.1880; 0.6661 0.1664 0.4383; 0.8331 0.4149 0.4382; 0.6663 0.0000 0.6880; 0.8335 0.2492 0.6878; 0.6667 0.1670 0.9377; 0.8347 0.4153 0.9376; 0.6671 0.4862 0.1830; 0.8462 0.7574 0.1831; 0.6688 0.6647 0.4534; 0.8336 0.9164 0.4382; 0.6670 0.4986 0.6916; 0.8343 0.7507 0.6912; 0.6671 0.6663 0.9403; 0.8336 0.9182 0.9371"}}, "run_times": ["one phase's search with PET-MAD, and its r²SCAN+rVV10 relaxations in our DFT code (96 atoms): 168 s on 4 vCPUs (AMD EPYC).", "one phase's search with PET-MAD, and its r²SCAN+rVV10 relaxations in our DFT code (96 atoms): 138 s on 8 vCPUs (AMD EPYC).", "r²SCAN+rVV10 relaxations and responses to fields and strains, for 1 phase, in our DFT code (96 atoms): 121 s on one H200.", "the phases relaxed again in r²SCAN, in our DFT code, with steps from PET-MAD (96 atoms): 69 s on 4 vCPUs (AMD EPYC).", "r²SCAN relaxations and responses to fields and strains, for 1 phase, in our DFT code (96 atoms): 75 s on one H200.", "the phases relaxed again in PBEsol, in our DFT code, with steps from PET-MAD (96 atoms): 33 s on 4 vCPUs (AMD EPYC).", "PBEsol relaxations and responses to fields and strains, for 1 phase, in our DFT code (96 atoms): 78 s on one H200.", "the phases relaxed again in LDA, in our DFT code, with steps from PET-MAD (96 atoms): 50 s on 4 vCPUs (AMD EPYC).", "LDA relaxations and responses to fields and strains, for 1 phase, in our DFT code (96 atoms): 57 s on one H200.", "HSE06 relaxations and responses to fields and strains, for 1 phase, in our DFT code (96 atoms): 191 s on one H200."]}